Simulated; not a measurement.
{"formula": "TaCl3", "space_group": "C2/m", "property": "relaxed structure and ground state", "method": {"name": "revPBE", "program": "dft", "in_general": "The crystal is relaxed with density functional theory in a plane-wave PAW code, using revPBE, a GGA functional, with spin. DFT starts from a learned potential's guess (PET-MAD or PET-OMat) where that lies near the starting structure, and from the starting structure too where the guess goes far. A few collinear magnetic orders are tried wherever a moment survives, and the relaxation keeps the starting symmetry unless such an order lowers it. All this is at 0 K, for perfectly ordered crystals, without zero-point energy, spin–orbit coupling, a Hubbard U or long-range dispersion forces.", "caveats": ["We have no measured structure of TaCl₃. This layered one is hypothetical, and may not be the solid that was measured."]}, "caution": "Some of these results are doubtful; see the notes after them.", "values": {"volume_Å3_per_atom": 32.91, "density_g_per_cm3": 3.62, "formation_energy_eV_per_atom": -1.118, "band_gap_eV": 0.41, "least_direct_gap_eV": 0.41, "magnetic_order": "none"}, "structure": {"cell": {"a": 6.382, "b": 10.024, "c": 8.287, "beta": 96.67}, "sites": [["Ta", "4g", 0, 0.1319, 0], ["Cl", "4i", 0.1911, 0, 0.2151], ["Cl", "8j", 0.2041, 0.3286, 0.1628]], "relaxed_in": "revPBE", "starting_structure": "a calculated one from the Alexandria database", "before_relaxation": {"space_group": "C2/m", "cell": {"a": 6.27, "b": 9.908, "c": 7.111, "beta": 105.27}, "sites": [["Ta", "4g", 0, 0.1333, 0], ["Cl", "4i", 0.2424, 0, 0.2536], ["Cl", "8j", 0.2338, 0.3306, 0.1957]]}}, "notes_on_the_results": {"notes": ["Relaxed TaCl₃: space group C2/m, 8 atoms in the primitive cell, 32.91 Å³ per atom, 3.62 g/cm³", "Neighbours: Ta has 6 Cl (2 at 2.43, 2 at 2.48 and 2 at 2.65 Å) and 1 Ta at 2.64 Å [TaCl₆ octahedron, angles 78 to 114°]. Cl1 has 2 Ta at 2.43 Å (66° apart). Cl2 has 2 Ta at 2.48 and 2.65 Å (102° apart).", "The strongest bonds, judged by their lengths, form layers, and the shortest contact between those is Cl–Cl at 5.40 Å.", "DFT ends in this structure both from the starting structure and from a learned potential's guess.", "Formation energy: −1.118 eV per atom, from bcc Ta (space group Im-3m) and Cl₂ molecules.", "Magnetism: no moments. No lower state came from starting with parallel or opposed spins.", "Band gap (revPBE): 0.41 eV, direct, at the zone-boundary point k = (0, 1, 0). Here k is in the reciprocal axes of the conventional cell."], "on_the_method": {"caveats": ["Its layers, chains or molecules are all but unbound in this functional, so its volume probably depends on where the relaxation stopped."]}}, "run_times": {"this_calculation": ["The learned potential PET-MAD, first guess at the structure, which DFT may not use (8 atoms): 10 s on 4 vCPUs (AMD EPYC).", "revPBE single point, 7 runs (8 atoms): from 5 s (45 k-points, spin-polarised, light settings) to 13 s (192 k-points) on 4 vCPUs (AMD EPYC), summing to 65 s.", "revPBE relaxation, 5 runs (8 atoms): from 5 s (75 k-points, 2 steps) to 79 s (100 k-points, 21 steps) on 4 vCPUs (AMD EPYC), summing to 2.0 min.", "revPBE relaxation (8 atoms, 160 k-points, 2 steps): 4 s on 16 vCPUs (AMD EPYC).", "revPBE single point with band energies, 2 runs (8 atoms, 84 k-points): 11 s (bands at 5 k-points) and 19 s (bands at 145 k-points) on 4 vCPUs (AMD EPYC).", "Together these used 16 vCPU-minutes."]}}